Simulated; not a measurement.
{"formula": "LaBi2O4I", "space_group": "P4/mmm", "property": "band gap under pressure", "method": {"name": "r²SCAN, from cells of slightly less and more volume with the shape and atoms relaxed, at 0 K", "program": "dft", "known_error": "In our tests of r²SCAN on nine mostly stiff crystals without moments, the gap's dE/d ln V was on average 1.0 eV from the measured one and its dE/dP 7 meV per GPa, though a soft crystal's error per GPa can be many times that."}, "notes": ["The slopes leave out spin–orbit coupling, which can change them.", "The remaining notes are on the crystal's structure and ground state.", "The gap in r²SCAN is typically 20 to 30% too narrow, by our tests.", "With spin–orbit coupling a gap in r²SCAN is usually too narrow, so it needn't be nearer the real one than the gap without."], "caution": "Some of these results are doubtful; see the notes after them.", "values": {"gap_slope_with_pressure_meV_per_GPa": null, "gap_slope_with_log_volume_eV": null, "least_direct_gap_slope_with_log_volume_eV": null, "hydrostatic_bulk_modulus_GPa": 60.4}, "structure": {"cell": {"a": 4.008, "c": 9.791}, "sites": [["La", "1a", 0, 0, 0], ["Bi", "2h", 0.5, 0.5, 0.2607], ["O", "4i", 0, 0.5, 0.1539], ["I", "1b", 0, 0, 0.5]], "relaxed_in": "r²SCAN", "starting_structure": "a measured one from the Crystallography Open Database"}, "ground_state": {"method": "r²SCAN", "program": "dft", "energy_above_hull_meV_per_atom": 0, "band_gap_eV": 1.59, "band_gap_with_spin_orbit_eV": 1.2, "magnetic_order": "none"}, "notes_on_the_results": {"notes": ["With 2% less and more volume (steps of 0.02 in ln V), and the shape and atoms relaxed, the pressure changes by +1.28 and −1.14 GPa, which is a bulk modulus of 60.4 GPa. Each 1% of volume changes a by 0.18% and c by 0.64%.", "The r²SCAN gap changes by +105 meV when squeezed and by −117 meV when stretched. Those make no single slope. The squeezed side alone gives a dE/d ln V of −5.24 eV and the stretched side −5.84, and neither counts as a result.", "The least direct gap changes by +113 meV when squeezed and by −127 meV when stretched. Those make no single slope. The squeezed side alone gives a dE/d ln V of −5.65 eV and the stretched side −6.35, and neither counts as a result."]}, "run_times": {"this_property": ["r²SCAN relaxation in a fixed cell, 5 runs (8 atoms, 256 k-points): from 10 s (1 step) to 25 s (4 steps) on 4 vCPUs (AMD EPYC), summing to 83 s.", "r²SCAN single point with band energies, 3 runs (8 atoms, 64 k-points): from 7 s (bands at 24 k-points) to 7 s (bands at 30 k-points) on 4 vCPUs (AMD EPYC), summing to 21 s.", "Together these used 6.9 vCPU-minutes."]}}